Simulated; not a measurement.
{"formula": "ZnIn2S4", "space_group": "Fd-3m", "property": "point defect", "of": {"defect": "N on S's site"}, "method": {"name": "r²SCAN supercell at one k-point, searched from several starting structures in PBEsol, corrected for its size, and set against HSE06's band edges", "program": "VASP 6.6.1, with our DFT code for the band edges and the permittivity, and pydefect 0.10.1 for the correction", "known_error": "Twenty-four acceptors' levels were 0.26 eV from measured ones on average, and mostly too deep; formation energies were 0.5 eV off for Schottky and Frenkel pairs, nearly all in halides, and a like calculation of neutral oxygen vacancies was 0.8 eV off."}, "notes": ["N₂ is taken as no richer than at 1000 K and 1 bar, and all else is at 0 K.", "The remaining notes are on the crystal's structure and ground state.", "The gap in r²SCAN is typically 20 to 30% too narrow, by our tests."], "caution": "Some of these results are doubtful; see the notes after them.", "values": {"host_band_gap_eV": 2.36, "stable_charges": null, "transition_levels": [{"charges": "+3/+2", "above_valence_band_eV": 0.7, "below_conduction_band_eV": 1.66}, {"charges": "+2/+1", "above_valence_band_eV": null, "below_conduction_band_eV": null}, {"charges": "+1/-1", "above_valence_band_eV": null, "below_conduction_band_eV": null}], "formation_energy_with_fermi_level_at_valence_band_top_eV": {"+3": 1.27, "+2": 1.96, "+1": null, "-1": 4.06}, "formation_energy_with_fermi_level_in_mid_gap_eV": 2.88, "growth_for_these_energies": {"favours_the_defect": "most", "chemical_potentials_from_elements_at_0_K_eV": {"N": -1.03, "S": -1.03}, "in_equilibrium_with": ["N₂ gas at 1000 K and 1 bar", "solid In₂S₃ from the Materials Project", "solid InS from the Materials Project"]}, "unpaired_electrons": {"+3": 0, "+2": 1, "+1": 0, "-1": 0}}, "structure": {"origin_choice": 2, "cell": {"a": 10.641}, "sites": [["Zn", "8a", 0.125, 0.125, 0.125], ["In", "16d", 0.5, 0.5, 0.5], ["S", "32e", 0.254, 0.254, 0.254]], "relaxed_in": "r²SCAN", "starting_structure": "a calculated one from the Materials Project"}, "ground_state": {"method": "r²SCAN", "program": "our DFT code", "energy_above_hull_meV_per_atom": 0, "magnetic_order": "none"}, "notes_on_the_results": {"notes": ["Charges from +3 to −1 were calculated, in a supercell of 56 atoms whose images lie 10.6 Å apart. There, at one mean-value k-point, away from Γ, VASP relaxed 19 defect structures with PBEsol, and then, with r²SCAN, the best at each charge that the defect held. A relaxation stops, often at its first step in the second functional, once it is predicted to gain under 4 meV more in the first or 8 meV in the second, and that gain is counted. One that runs out of steps may have up to 50 meV left. The size correction (after Kumagai and Oba) uses a static permittivity of 13.0.", "Aligned by the mean electrostatic potential, HSE06's valence-band top lies 0.37 eV below r²SCAN's, and its conduction-band bottom 0.11 eV above r²SCAN's, whose gap is 1.88 eV with the supercell's settings. Unless it is said below, a deep level stays put while those edges move, so its depth changes by that edge's shift.", "At a charge of −1, it has 1 Zn at 1.99 Å and 3 In at 2.23 Å, where S had 1 Zn at 2.38 Å and 3 In at 2.62 Å. At a charge of +2, with one unpaired electron and 79% of the atoms' spin on one S and one N, it has 1 S at 1.64 Å and 2 In at 2.23 to 2.28 Å, where S had 1 Zn at 2.38 Å and 3 In at 2.62 Å (of which 1 Zn is now 5.99 Å away and 1 In is now 4.00 Å away), and lies 3.0 Å off the site, and one S atom has moved 1.0 Å away from the defect's site. At a charge of +3, it has 1 S at 1.66 Å and 2 In at 2.22 to 2.25 Å, where S had 1 Zn at 2.38 Å and 3 In at 2.62 Å (of which 1 Zn is now 6.13 Å away and 1 In is now 4.00 Å away), and lies 3.1 Å off the site, and 2 S atoms have moved 0.9 to 1.1 Å off their sites, and two S have formed a bond of 2.13 Å.", "The following capture's numbers are only for information, and aren't settled, since one of its two states is never stable. At a charge of 0 the defect can capture an electron from the conduction-band bottom, which frees 1.87 eV. The atoms then move, by 2.8 amu^½ Å in mass-weighted distance, and give 0.37 eV to phonons, so the emission peaks at 1.50 eV. Of that relaxation, 0.13 eV is the correction for the cell's size, mostly for the ions' polarisation beyond it. The motion and its forces are only those within the cell. By the forces that set off that motion, the phonons' mean energy is 25 meV, and so the Huang–Rhys factor is 15. That makes the band 0.23 eV wide at half its height in the cold, and 0.34 eV at 300 K. The two states' parabolas cross 1.5 eV up, which is the classical barrier to capture without light. Any error in HSE06's gap passes into these energies. This capture is at the level (0/−1), 0.49 eV above the valence-band top and 1.87 eV below the conduction-band bottom. That isn't among the levels above, since the state at a charge of 0 misses being stable by 0.21 eV where it comes nearest. In that state the hole traps itself. 39% of its orbital is on one S, with 24% in all on two more S nearby. The first S's bond to Zn, of 2.36 Å, lengthens by 0.02 Å, and its 3 bonds to In, of 2.61 to 2.66 Å, lengthen by between 0.06 and 0.21 Å.", "The closed shell at a charge of +1 came out unstable beside a stable open one, from whose structure it wasn't started. So a lower form or spin of it may have been missed, and its energy and levels aren't settled.", "These numbers aren't settled, and are only for information. The charges that came out stable are +3, +2 and −1. With the Fermi level at the valence-band top, the formation energy came out at 3.21 eV at a charge of +1. Counted from the valence-band top, the runs put the level (+2/−1) at 0.70 eV.", "With the Fermi level at the valence-band top, the formation energy is 3.57 eV at a charge of 0. By these runs that charge is never stable.", "Its structure at a charge of +1 isn't described here, and may differ by bonds that are broken or made. At a charge of +2 and +3 it has moved so far that it is really an interstitial beside a vacancy. Only the nearest neighbours are listed, so longer bonds may be left out."]}, "run_times": {"this_property": ["Our DFT code, r²SCAN single point (14 atoms, 3×3×3 k-mesh): 7 s on 4 vCPUs (Intel Xeon).", "Our DFT code, HSE06 single point with band energies (14 atoms, 3×3×3 k-mesh, bands at 1 k-point): 37 s on 16 vCPUs (Intel Xeon).", "Our DFT code, r²SCAN single point with band energies (14 atoms, 4×4×4 k-mesh, bands at 4 k-points): 8 s on 4 vCPUs (Intel Xeon).", "Our DFT code, r²SCAN DFPT Γ-point phonons, permittivity and Born charges with their ground state (14 atoms, 4×4×4 k-mesh, further k-points of its own for the field's response): 37 s on 16 vCPUs (AMD EPYC).", "pydefect, finite-size charge corrections, 28 runs: 2 to 4 s each on 4 vCPUs, summing to 78 s.", "Its runs, timed or not, include those on the perfect crystal, and any on an element, but not those behind its hull of competing phases."]}}